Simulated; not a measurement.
{"formula": "FeRhIrPd", "space_group": "P4mm", "property": "plasma frequency and Fermi velocity", "method": {"name": "r²SCAN", "program": "The DFT code and BoltzTraP2 26.3.1", "known_error": "In our tests on 28 metals, its plasma frequencies missed the measured ones by 13% in the median and were mostly too high, most of all in the magnets Fe and FeSn, at 1.7 and 2.6 times the measured."}, "notes": ["BoltzTraP2 interpolated the bands from 450 irreducible k-points. The sums over the Fermi surface are at 300 K, without spin–orbit coupling. The plasma frequency is Drude's, unscreened. All electrons are taken to have one mean free path λ, which isn't calculated. Correlations that make electrons heavier are left out.", "These are the figures of the magnetic order that is given, and can change much with that order.", "The remaining notes are on the crystal's structure and ground state.", "r²SCAN puts the magnetic metals Cr, Fe and Co too low in energy beside many of their compounds, so one that has been made can seem unstable, most of all where that element is among its competing phases.", "r²SCAN can give a metal moments that are too large, or that the real one lacks, and can choose the wrong order."], "caution": "The crystal's structure or ground state is in some doubt; see the notes after the results.", "structure": {"cell": {"a": 2.73, "c": 7.434}, "sites": [["Fe", "1a", 0, 0, 0], ["Rh", "1a", 0, 0, 0.4847], ["Ir", "1b", 0.5, 0.5, 0.2321], ["Pd", "1b", 0.5, 0.5, 0.7544]], "relaxed_in": "r²SCAN", "starting_structure": "a calculated one from the Alexandria database"}, "values": {"plasma_frequency_eV": 3.83, "rms_fermi_velocity_1e5_m_per_s": 2.7, "resistivity_times_mean_free_path_1e-16_ohm_m2": 10.1, "lowest_plasma_frequency_eV": 2.39, "highest_plasma_frequency_eV": 4.37, "resistivity_times_mean_free_path_along_best_axis_1e-16_ohm_m2": 7.91, "resistivity_times_mean_free_path_along_worst_axis_1e-16_ohm_m2": 22.0}, "ground_state": {"method": "r²SCAN", "program": "dft", "energy_above_hull_meV_per_atom": 90, "magnetic_order": "antiferromagnetic"}, "notes_on_the_results": {"notes": ["The plasma frequency is 4.37 eV in the ab plane and 2.39 along c, with a root mean square of 3.83. On their own k-mesh, these sums have 1.07 states per eV and atom at the Fermi level.", "The resistivity times λ is 7.91 × 10⁻¹⁶ Ω m² in the ab plane and 22.0 along c, with a harmonic mean of 10.1.", "The remaining notes are on the crystal's structure and ground state.", "Against the structure on which the magnetic orders were first compared, the lowest one's relaxation strains the crystal by up to 1.8% and shifts atoms by up to 0.05 Å."]}, "run_times": {"this_property": ["r²SCAN single point with band energies, 5 runs (8 atoms, 810 k-points, spin-polarised): from 18 s (bands at 75 k-points) to 41 s (bands at 320 k-points) on 16 vCPUs (AMD EPYC), summing to 2.4 min.", "BoltzTraP2, band interpolation and Boltzmann transport, 3 runs (8 atoms, 20 bands): from 4 s (75 irreducible k-points) to 6 s (450 irreducible k-points) on 4 vCPUs (AMD EPYC), summing to 16 s.", "Together these used 40 vCPU-minutes."]}}